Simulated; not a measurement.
{"formula": "Ag2MnSnS4", "space_group": "I-4", "property": "phonon spectrum", "method": {"name": "harmonic phonons by finite displacements in r²SCAN", "program": "The DFT code for the forces and phonopy 4.13 for the interpolation, with our own scripts for the force constants and sums", "known_error": "In our tests of r²SCAN on magnetic insulators, mostly with a U, the highest optical frequency at Γ, without any longitudinal shift, was typically 1% from the measured one and at worst 35% (17 crystals), and the entropy, which lacks the spins' part, up to 22% too low (4)."}, "notes": ["The force constants are from frozen waves at 4 distinct wavevectors, on a superlattice that is at least 11 Å across.", "The LO–TO splitting is from Born charges and ε∞ found by perturbation theory with PBEsol+U, on the crystal as relaxed in PBEsol+U, with a U of 3.9 eV on Mn, so the longitudinal modes and the highest frequency are less sure than the rest.", "The optical frequencies at Γ are without the shift of the longitudinal modes.", "The sums over the modes are given whether or not the crystal survives to each temperature, and leave out anharmonicity, thermal expansion and the spins' part.", "An instability between the calculated wavevectors could be missed, as could a weak one to a uniform strain.", "The Debye temperature is that of a Debye spectrum with the same mean frequency, and can lie far from the usual one, which rests on the sound waves.", "The dispersion's lines are in the reciprocal axes of the conventional cell, and run from Γ up to the wave that doubles the primitive cell. A point with * is interpolated, which is least sure for the lowest branches, and can make a real mode imaginary. At ζ = 0 the longitudinal modes have their shift for that direction.", "Wavevectors q are in the reciprocal axes of the conventional cell.", "The values leave out spin–orbit coupling.", "The remaining notes are on the crystal's structure and ground state.", "r²SCAN can choose the wrong magnetic order, or give one to a crystal that really has none."], "caution": "The crystal's structure or ground state is in some doubt; see the notes after the results.", "structure": {"cell": {"a": 5.824, "c": 11.134}, "sites": [["Ag", "2a", 0, 0, 0], ["Ag", "2c", 0, 0.5, 0.25], ["Mn", "2b", 0, 0, 0.5], ["Sn", "2d", 0, 0.5, 0.75], ["S", "8g", 0.2285, 0.2505, 0.6239]], "relaxed_in": "r²SCAN", "starting_structure": "a guess, made by putting other elements into another crystal's structure, and relaxing or resizing it with learned potentials"}, "values": {"has_imaginary_modes": false, "highest_frequency_cm-1": 357, "optical_frequencies_at_gamma_cm-1": [31, 31, 53, 57, 80, 80, 133, 133, 159, 196, 208, 208, 231, 254, 274, 274, 291, 322, 333, 333, 337], "highest_longitudinal_frequency_at_gamma_cm-1": 357, "frequencies_at_zone_boundary_cm-1": {"q = (0, 0, 1)": [31, 31, 45, 45, 45, 47, 69, 69, 103, 125, 138, 138, 206, 206, 211, 221, 267, 279, 279, 283, 331, 331, 333, 357], "q = (1/2, 0, 1/2)": [31, 32, 41, 48, 54, 62, 71, 79, 100, 124, 132, 145, 191, 212, 220, 221, 249, 276, 287, 291, 327, 334, 340, 347], "q = (1/2, 1/2, 0)": [32, 33, 39, 40, 42, 46, 69, 75, 108, 119, 143, 144, 201, 203, 212, 221, 264, 264, 282, 294, 332, 332, 337, 341]}, "dispersion_cm-1": {"(ζ, 0, 0)": {"ζ = 0": [0, 0, 0, 31, 31, 53, 57, 80, 81, 133, 134, 159, 196, 208, 214, 231, 254, 274, 287, 291, 322, 333, 337, 348], "ζ = 1/4*": [23, 27, 32, 38, 50, 57, 61, 79, 80, 129, 133, 155, 194, 212, 215, 228, 251, 274, 289, 290, 324, 334, 338, 348], "ζ = 1/2*": [32, 36, 39, 46, 57, 63, 67, 80, 97, 124, 132, 146, 190, 214, 219, 221, 249, 275, 286, 293, 327, 334, 340, 347], "ζ = 3/4*": [33, 37, 43, 45, 51, 53, 67, 75, 107, 124, 135, 140, 195, 210, 217, 222, 257, 277, 282, 290, 330, 332, 337, 352], "ζ = 1": [31, 31, 45, 45, 45, 47, 69, 69, 103, 125, 138, 138, 206, 206, 211, 221, 267, 279, 279, 283, 331, 331, 333, 357]}, "(ζ, ζ, 0)": {"ζ = 0": [0, 0, 0, 31, 31, 53, 57, 80, 81, 133, 134, 159, 196, 208, 214, 231, 254, 274, 287, 291, 322, 333, 337, 348], "ζ = 1/8*": [18, 21, 31, 34, 39, 55, 59, 79, 80, 131, 134, 157, 195, 209, 216, 229, 253, 273, 287, 291, 323, 334, 337, 349], "ζ = 1/4*": [30, 31, 36, 36, 56, 59, 68, 78, 81, 126, 135, 152, 194, 209, 218, 224, 252, 272, 288, 292, 325, 334, 337, 348], "ζ = 3/8*": [33, 35, 36, 38, 50, 53, 69, 76, 99, 121, 138, 148, 196, 208, 215, 221, 256, 269, 284, 293, 328, 333, 337, 344], "ζ = 1/2": [32, 33, 39, 40, 42, 46, 69, 75, 108, 119, 143, 144, 201, 203, 212, 221, 264, 264, 282, 294, 332, 332, 337, 341]}, "(0, 0, ζ)": {"ζ = 0": [0, 0, 0, 31, 31, 53, 57, 80, 80, 133, 133, 159, 208, 208, 211, 231, 254, 274, 274, 294, 322, 333, 333, 357], "ζ = 1/4*": [11, 11, 29, 32, 32, 53, 58, 79, 79, 134, 134, 156, 208, 208, 211, 230, 256, 275, 275, 292, 325, 333, 333, 357], "ζ = 1/2*": [22, 22, 35, 35, 44, 51, 69, 76, 76, 136, 136, 147, 208, 208, 210, 227, 260, 276, 276, 288, 329, 332, 332, 357], "ζ = 3/4*": [29, 29, 41, 41, 45, 48, 72, 72, 90, 135, 137, 137, 207, 207, 211, 223, 265, 278, 278, 285, 332, 332, 332, 357], "ζ = 1": [31, 31, 45, 45, 45, 47, 69, 69, 103, 125, 138, 138, 206, 206, 211, 221, 267, 279, 279, 283, 331, 331, 333, 357]}}, "density_of_states": {"bin_width_cm-1": 20, "percent_of_modes": [0, 13, 12, 9, 2, 2, 8, 4, 0, 4, 9, 4, 4, 5, 8, 0, 12, 4]}, "mean_frequency_cm-1": 175, "mean_frequency_by_element_cm-1": {"Ag": 65, "Mn": 158, "Sn": 141, "S": 242}, "debye_temperature_of_the_mean_frequency_K": 335, "widest_gap_cm-1": 31, "branch_groups": [{"branches": 9, "range_cm-1": [0, 111], "kinetic_energy_percent": {"Ag": 56, "Sn": 19, "S": 14, "Mn": 10}}, {"branches": 3, "range_cm-1": [119, 159], "kinetic_energy_percent": {"Mn": 38, "S": 22, "Sn": 20, "Ag": 19}}, {"branches": 4, "range_cm-1": [190, 231], "kinetic_energy_percent": {"S": 89}}, {"branches": 4, "range_cm-1": [249, 294], "kinetic_energy_percent": {"S": 78, "Mn": 19}}, {"branches": 4, "range_cm-1": [323, 357], "kinetic_energy_percent": {"S": 84, "Sn": 14}}], "zero_point_energy_meV_per_atom": 32.5, "vibrational_free_energy_meV_per_atom": {"50 K": 31, "100 K": 25, "200 K": 2, "298 K": -32, "600 K": -177, "1000 K": -429}, "vibrational_entropy_J_per_K_mol_atoms": {"50 K": 7.3, "100 K": 15.6, "200 K": 28.4, "298 K": 37.2, "600 K": 53.9, "1000 K": 66.5}, "isochoric_heat_capacity_J_per_K_mol_atoms": {"50 K": 9.0, "100 K": 15.2, "200 K": 21.2, "298 K": 23.1, "600 K": 24.4, "1000 K": 24.8}, "isochoric_specific_heat_at_298_K_J_per_g_K": 0.356, "mean_on_site_force_constant_N_per_m": {"Ag": 42, "Mn": 107, "Sn": 217, "S": 125}, "rms_displacement_along_one_axis_at_298_K_Å": {"Ag": 0.189, "Mn": 0.134, "Sn": 0.114, "S": 0.132}, "rms_displacement_along_one_axis_at_0_K_Å": {"Ag": 0.058, "Mn": 0.053, "Sn": 0.041, "S": 0.056}, "rms_displacement_by_axis_at_298_K_Å": {"Ag": {"c": 0.195, "perpendicular to c": 0.185}, "Mn": {"c": 0.129, "perpendicular to c": 0.137}, "Sn": {"c": 0.113, "perpendicular to c": 0.114}, "S": {"c": 0.138, "perpendicular to c": 0.129}}}, "ground_state": {"method": "r²SCAN", "program": "dft", "energy_above_hull_meV_per_atom": 0, "magnetic_order": "antiferromagnetic"}, "notes_on_the_results": {"notes": ["The zone's boundary is listed only where a wave doubles the cell. The softest mode there has 84% of its kinetic energy on Ag and 14% on S, and moves the atoms mostly perpendicular to c. Ag moves furthest.", "The forces are those of its calculated antiferromagnetic order at 0 K.", "The remaining notes are on the crystal's structure and ground state.", "Without a U, the gap in r²SCAN of a compound with moments on an open d shell can be several times too narrow."]}, "run_times": {"this_property": ["r²SCAN single point (16 atoms, 64 k-points, spin-polarised): 43 s on 4 vCPUs (AMD EPYC).", "r²SCAN single point, 58 runs (spin-polarised): from 22 s (16 atoms, 64 k-points) to 73 s (32 atoms, 32 k-points) on 16 vCPUs, summing to 42 min.", "PBEsol+U single point, 3 runs (16 atoms, spin-polarised): from 16 s (36 k-points) to 40 s (128 k-points) on 4 vCPUs (AMD EPYC), summing to 94 s.", "PBEsol+U relaxation (16 atoms, 75 k-points, spin-polarised, 5 steps): 17 s on 16 vCPUs (AMD EPYC).", "PBEsol+U single point with band energies (16 atoms, 100 k-points, bands at 72 k-points, spin-polarised): 32 s on 16 vCPUs (AMD EPYC).", "PBEsol+U single point with band energies (16 atoms, 100 k-points, bands at 3 k-points, spin-polarised): 35 s on 4 vCPUs (AMD EPYC).", "PBEsol+U DFPT permittivity and Born charges with their ground state (16 atoms, 100 k-points, further k-points of its own for the field's response, spin-polarised): 2.8 min on 16 vCPUs (AMD EPYC).", "phonopy, phonon spectrum and thermal properties from given force constants (8 atoms): 3 s on 4 vCPUs (AMD EPYC).", "phonopy, phonon density of states from given force constants (8 atoms): 3 s on 4 vCPUs (AMD EPYC).", "phonopy, phonon dispersion from given force constants (8 atoms): 2 s on 4 vCPUs (AMD EPYC).", "Together these used 12 vCPU-hours."]}}